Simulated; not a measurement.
{"formula": "InAs", "space_group": "F-43m", "property": "point defect", "of": {"defect": "Rh on In's site"}, "method": {"name": "DD-RSH-CAM supercell at one k-point, with the atoms relaxed from where r²SCAN+rVV10 left them after a search in PBEsol, and corrected for its size", "program": "VASP 6.6.1, with our DFT code for the band gap and the permittivities, and pydefect 0.10.1 for the correction", "known_error": "Only four levels of V to Ni in semiconductors were checked, which were 0.5 eV from measured ones on average and up to 1.2; those tests had no relaxation in the hybrid and no 4d or 5d guest. This method failed a later check on impurities of many sorts, though it would have passed without the cases in Ge. It missed 6 of 24 measured levels, and we allowed at most a fifth. With each missed one put at a band edge, it was off by 19% of the gap on average, and a guess of mid-gap by 28%. That leaves out 82 more, which it hadn't settled or hadn't been run for. Of the 17 in hosts other than Ge it missed 3, and was off by 14%, against that guess's 25%."}, "notes": ["Those differ slightly, which adds to the error of any difference between the runs, and can by itself fail a check.", "Charges from +2 to −4 were calculated, in a supercell of 54 atoms whose images lie 12.9 Å apart. There, at one mean-value k-point, away from Γ, VASP relaxed 26 defect structures with PBEsol, and then, with r²SCAN+rVV10, the best at each charge that the defect held. A relaxation stops, often at its first step in the second functional, once it is predicted to gain under 4 meV more in the first or 8 meV in the second, and that gain is counted. One that runs out of steps may have up to 50 meV left. The size correction (after Kumagai and Oba) uses a static permittivity of 14.9, from our DFT code's perturbation theory with r²SCAN. That functional gives this crystal a direct gap of only 0.15 eV, so the permittivity is a rough one, from a coarse k-mesh that avoids the points of high symmetry.", "Each charge's spin was chosen at a k-point that splits degenerate levels, and in PBEsol unless another came close there, so a higher one may be the true one. An electron that might trap itself beside it wasn't sought. Only the nearest neighbours are listed, so longer bonds may be left out."], "caution": "Some of these results are doubtful; see the notes after them.", "structure": {"cell": {"a": 6.082}, "sites": [["In", "4a", 0, 0, 0], ["As", "4c", 0.25, 0.25, 0.25]], "relaxed_in": "r²SCAN+rVV10", "starting_structure": "a measured one from the Crystallography Open Database"}, "values": {}, "ground_state": {"method": "r²SCAN+rVV10", "program": "our DFT code", "energy_above_hull_meV_per_atom": 0, "magnetic_order": "none"}, "notes_on_the_results": {"notes": ["The defect's levels aren't settled, since not every starting structure settled in the search for a distortion that traps a hole there. What follows is what came out all the same, and none of it is settled.", "VASP then relaxed the perfect cell and seven of the defect's structures in DD-RSH-CAM, on the same lattice but without dispersion forces. The perfect cell's atoms hardly moved. The valence-band top is the perfect cell's highest level, moved by r²SCAN's step from its k-point to the true top, and the gap of 0.5 eV is DD-RSH-CAM's by our DFT code. DD-RSH-CAM's share of exact exchange falls from 100% at short range to 7% at long range, which is the inverse of the crystal's electronic permittivity, and is half way between at 0.4 Å.", "As the Fermi level rises through the gap, the defect's charge goes from +1 to 0. (+1/0) lies 0.22 eV above the valence-band top and 0.25 eV below the conduction-band bottom.", "Counting from the valence-band top, the study from r²SCAN+rVV10's energies, in HSE06's gap of 0.4 eV, has (+1/0) at 0.20 eV. That puts (+1/0) 0.23 eV below HSE06's conduction-band bottom.", "At a charge of 0, it has 4 As at 2.39 Å, where In had 4 As at 2.63 Å. At a charge of +1, with one unpaired electron and 71% of the atoms' spin on one Rh, it has 4 As at 2.40 Å, where In had 4 As at 2.63 Å.", "The defect's own relaxation in DD-RSH-CAM gained 0.01 eV at +2, 0.00 eV at +1, 0.01 eV at 0, 0.02 eV at −1, 0.04 eV at −2, 0.01 eV at −3 and 0.01 eV at −4.", "At a charge of +1 the defect can capture an electron from the conduction-band bottom, which frees 0.25 eV. Its luminescence isn't settled, since its levels aren't, so these numbers are only for information. The atoms then move, by 4.7 amu^½ Å in mass-weighted distance, and give 0.25 eV to phonons, which is more than that, so it gives off no light. Of that relaxation, 0.02 eV is the correction for the cell's size, mostly for the ions' polarisation beyond it. The motion and its forces are only those within the cell. By the forces that set off that motion, the phonons' mean energy is 15 meV, and so the Huang–Rhys factor is 17. The two states' parabolas cross 0.00 eV up, which is the classical barrier to capture without light. Any error in DD-RSH-CAM's gap passes into these energies.", "Where Rh has a partly filled d or f shell, its levels are less sure, since its starting structures and spins come from semilocal functionals, and a hybrid too can misplace such a shell. Not every starting structure settled in the search for a distortion that traps a hole at a charge of 0, so a lower state at a charge of +1 may have been missed.", "No functional gave this defect settled charges or levels, so there are none to compare.", "Across a series of dopants on In's site in this crystal, r²SCAN+rVV10 and HSE06 only partly agree on the trend of the levels that both give as values. Among 14 dopants, 27 pairs of those levels have the same charges and lie at least 5% of the gap apart in some functional, and both put 20 of these pairs in the same order. That leaves out any level that one of them doesn't settle, on which they may agree less. On whether a dopant can turn positive, negative, both or neither anywhere in the gap, they agree for 20 of the 21 whose stable charges both give. DD-RSH-CAM has too few of those levels to be compared.", "The remaining notes are on the crystal's structure and ground state.", "In r²SCAN+rVV10, a gap as narrow as this crystal's is often half the real one, or less."]}, "run_times": {"this_property": ["Our DFT code, r²SCAN DFPT permittivity and Born charges with their ground state (2 atoms, 9×9×9 k-mesh, 14×14×14 k-mesh for the density and further k-points of its own for the field's response): 18 s on 4 vCPUs (Intel Xeon).", "Our DFT code, RPA@r²SCAN dielectric matrix at one q-point with its ground state (2 atoms, 2×2×2 k-mesh, 505 empty bands, 150 eV screening cutoff): 3 s on 4 vCPUs (Intel Xeon).", "Our DFT code, DD-RSH-CAM single point (2 atoms, 7×7×7 k-mesh): 9 s on 16 vCPUs (Intel Xeon).", "Our DFT code, DD-RSH-CAM's screened stand-in single point with band energies, 2 runs (2 atoms, 7×7×7 k-mesh): 13 s (bands at 1 k-point) and 17 s (bands at 2 k-points) on 16 vCPUs (Intel Xeon).", "Our DFT code, r²SCAN single point, 2 runs (2 atoms): 2 s (6×6×6 k-mesh) and 6 s (9×9×9 k-mesh) on 4 vCPUs (AMD EPYC 9R45).", "Our DFT code, r²SCAN single point with band energies, 4 runs (2 atoms, 7×7×7 k-mesh): from 3 s (bands at 2 k-points) to 5 s (bands at 4 k-points) on 4 vCPUs, summing to 16 s.", "Our DFT code, HSE06 single point with band energies, 2 runs (2 atoms, 7×7×7 k-mesh): 5 s (bands at 1 k-point) and 17 s (bands at 2 k-points) on 16 vCPUs (AMD EPYC).", "Our DFT code, r²SCAN DFPT permittivity and Born charges with their ground state (2 atoms, 5×5×5 k-mesh): 16 s on 4 vCPUs (Intel Xeon Platinum 8488C).", "Our DFT code, r²SCAN DFPT Γ-point phonons with their ground state (2 atoms, 5×5×5 k-mesh): 31 s on 4 vCPUs (Intel Xeon Platinum 8259CL).", "pydefect, finite-size charge corrections, 37 runs: 3 to 4 s each on 4 vCPUs (AMD EPYC), summing to 1.9 min.", "Its runs, timed or not, include those on the perfect crystal, and the semilocal search for the defect's structures."]}}